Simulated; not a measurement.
{"formula": "Sr2Cu2S3", "space_group": "C2/m", "property": "electric field gradients and quadrupole couplings", "method": {"name": "r²SCAN", "program": "dft", "known_error": "In our tests on 74 crystals, 83 quadrupole couplings of various elements lay typically 10% from the measured ones, and within 25% four times in five, though small ones can be far off."}, "notes": ["The gradients are for atoms at rest. Vzz is the tensor's principal value of largest size. A coupling is the size of eQVzz/h, for the isotope's tabulated quadrupole moment Q (Stone, IAEA, INDC(NDS)-0833, 2021). A site's number counts its element's sites in the structure's order.", "The remaining notes are on the crystal's structure and ground state.", "r²SCAN puts Cu's and Ag's filled d levels too high, so such a compound's gap is typically 0.6 to 1.1 eV too narrow, and can close."], "values": {"sites": {"Sr": {"Vzz_1e21_V_per_m2": 6.22, "asymmetry": 0.06, "isotope": "87Sr", "quadrupole_coupling_size_MHz": 45.9, "highest_NQR_line_MHz": 7.64}, "Cu": {"Vzz_1e21_V_per_m2": 2.33, "asymmetry": 0.02, "Vzz_axis": "along c (towards a neighbouring S)", "isotope": "63Cu", "quadrupole_coupling_size_MHz": 12.4, "highest_NQR_line_MHz": 6.21}, "S1": {"Vzz_1e21_V_per_m2": 7.23, "asymmetry": 0.17, "isotope": "33S", "quadrupole_coupling_size_MHz": 12.1, "highest_NQR_line_MHz": 6.1}, "S2": {"Vzz_1e21_V_per_m2": -5.71, "asymmetry": 0.04, "isotope": "33S", "quadrupole_coupling_size_MHz": 9.58, "highest_NQR_line_MHz": 4.79}}}, "structure": {"cell": {"a": 11.849, "b": 3.948, "c": 7.168, "beta": 120.98}, "sites": [["Sr", "4i", 0.4339, 0, 0.6745], ["Cu", "4i", 0.2213, 0, 0.0891], ["S", "2a", 0, 0, 0], ["S", "4i", 0.1802, 0, 0.7075]], "relaxed_in": "r²SCAN", "starting_structure": "a calculated one from the Alexandria database"}, "ground_state": {"method": "r²SCAN", "program": "dft", "energy_above_hull_meV_per_atom": 101, "magnetic_order": "none"}, "notes_on_the_results": {"notes": ["By Löwdin's projections, Cu's d orbitals hold 9.81 electrons, and dxy + dx²−y² − (dxz + dyz)/2 − dz² is +0.01, with z along the axis of Vzz. These counts move charge from anions to cations, so they compare only between sites with like neighbours, and to about 0.03 electron. A positive imbalance makes Vzz more positive, but uneven p orbitals, which aren't counted, often outweigh it.", "The remaining notes are on the crystal's structure and ground state.", "Another structure of this formula, one from Alexandria in space group C2/m too but 10% larger in volume, lies 36 meV per atom below the crystal."]}, "run_times": {"this_property": ["r²SCAN single point with electric field gradients (7 atoms, 288 k-points): 14 s on 4 vCPUs (Intel Xeon).", "r²SCAN single point (7 atoms, 288 k-points): 22 s on 4 vCPUs (Intel Xeon).", "Together these used 2.4 vCPU-minutes."]}}